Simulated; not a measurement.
{"formula": "Ag2CrO4", "space_group": "Pnma", "property": "the paramagnet's gap, local moments and mass enhancement, from its d electrons' repulsion", "method": {"name": "DFT+DMFT, starting from the crystal as relaxed in r²SCAN", "program": "w2dynamics 1.1.5; Quantum ESPRESSO 7.5; TRIQS 4.0.2", "settings": {"double_counting": "following", "kelvin": 600, "anion_u": true}, "run_in": "r²SCAN+DMFT at 600 K", "by_quantity": ["band gap: r²SCAN+DMFT at 600 K, paramagnetic"], "in_general": "Dynamical mean-field theory solves open d shells' density–density repulsion by quantum Monte Carlo, without magnetic order, spin–orbit coupling or correlations between atoms. It starts from DFT, with a fixed U lowering anions' p levels. U is from linear response (±0.5 eV), and J 70% of the atom's. Gaps are mostly within 1 eV of measurement (Fe₂O₃'s is nearly doubled), γ within about threefold. Some Mott insulators stay metallic. Its bands are r²SCAN's, or PBEsol's if that loop fails, lets a d count run away or loses a high spin. In our tests its gaps on r²SCAN's and PBEsol's bands differed by up to about 0.8 eV, either way. On r²SCAN's its γ was lower in 9 of 10 metals, typically by 15%, and so further below measurement in 8. On r²SCAN's bands over a third of the high-spin oxides of Mn, Fe and Co didn't settle, and so got no values. On PBEsol's, the fluoride MnF₂'s gap is 2 to 4 eV too narrow. Quantum ESPRESSO gives the bands and U. TRIQS gives the orbitals and lattice sums, and w2dynamics the Monte Carlo, which TRIQS repeats. Our own scripts run the loop, fit the self-energy, and derive gaps, masses and γ.", "caveats": ["A broad band may give none, though it holds many states. The gap is found from a self-energy that is continued from imaginary frequencies, so gaps that differ by under about 0.4 eV may differ only by noise.", "Hund's coupling, the double counting and the use of a U on anions were chosen here to suit measured gaps, masses and heat capacities, perhaps including this crystal's."]}, "structure": {"cell": {"a": 10.028, "b": 6.942, "c": 5.51}, "sites": [["Ag", "4a", 0, 0, 0], ["Ag", "4c", 0.1355, 0.25, 0.5086], ["Cr", "4c", 0.3176, 0.25, 0.0223], ["O", "4c", 0.1534, 0.25, 0.0782], ["O", "4c", 0.3496, 0.25, 0.729], ["O", "8d", 0.1152, 0.5566, 0.6482]], "relaxed_in": "r²SCAN", "starting_structure": "a measured one from the Crystallography Open Database"}, "values": {"paramagnet's_state_by_DMFT_(insulator_semimetal_bad_metal_damped_metal_or_Fermi_liquid)": "insulator", "paramagnet's_gap_by_DMFT_in_eV": 0.8, "magnetic_ions'_share_of_the_states_at_the_poorer_edge_of_the_gap_by_DMFT_taken_as_0_if_there_is_no_gap_or_a_wide_band_sets_it_in_%": 0, "mass_enhancement_by_DMFT": null, "electronic_heat_capacity_coefficient_γ_by_DMFT_per_formula_unit_in_mJ/(mol_K²)": null, "paramagnet's_largest_lasting_local_moment_along_one_axis_by_DMFT_in_μB": 0.1, "largest_instantaneous_local_moment_along_one_axis_by_DMFT_in_μB": 1.69}, "notes_on_the_results": {"notes": ["DFT+DMFT of the paramagnet at 600 K, by w2dynamics and TRIQS on Quantum ESPRESSO's r²SCAN bands without spin (with a GGA's pseudopotentials). The p levels are lowered by a fixed U, from linear response in other compounds: 8 eV on O. The d shells have U from linear response in PBEsol and J at 70% of the free atom's: 5.4 and 0.70 eV for Cr. Those of Ag1 and Ag2 have too few states just above or just below the Fermi level to count as open, and were left as bands.", "The paramagnet is an insulator, with a gap of 0.8 eV, where the bands have a gap of 1.0 eV. In their nearest 0.5 eV, the main bodies of states are 7% Cr d on the filled side and 54% Cr d on the empty one.", "Cr's d shell holds 3.85 electrons with its share of the bonds (3.92 in the bands), and that number fluctuates by ±1.06. Electrons in each orbital, lowest level first: e 0.86; e 0.82; t₂ 0.72; t₂ 0.72; t₂ 0.73.", "Cr's moment is 1.69 μB at any instant, as a root mean square along one axis, and 0.07 μB of that lasts rather than being screened. Its d states peak at about −6.4, +0.7 and +2.5 eV from the middle of the gap. Peaks that lie over 1 eV away are rough, and may merge. A broad band may give none, though it holds many states. The gap is found from a self-energy that is continued from imaginary frequencies, so gaps that differ by under about 0.4 eV may differ only by noise."]}, "run_times": {"this_calculation": ["Quantum ESPRESSO, DFPT@PBEsol linear-response Hubbard U with its ground state (28 atoms, 1 perturbed atom, coarse k- and q-meshes): 18 min on 16 vCPUs (AMD EPYC)."]}}